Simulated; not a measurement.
{"formula": "Zr3Pd2Si4", "space_group": "C2/m", "property": "relaxed structure and formation energy", "method": {"name": "r²SCAN", "program": "dft", "known_error": "On alloys and other crystals with few anions or none in our tests, it missed measured formation enthalpies by 0.05 eV per atom and volumes by 1.5% on average. Its competing phases and elements may have used any of our builds. Put on one zero, their energies agreed within 0.13 meV per atom in nine of ten, but about one magnetic run in fifty ended in another state."}, "notes": ["A learned potential took the relaxation's first steps, and DFT finished it. No distortion of lower symmetry was looked for, except any that an order of spins or orbitals brings, so the crystal may be unstable against one.", "The hull is built from a list of measured and predicted phases of these elements, in the same method. Most of those were relaxed by a learned potential and then loosely by DFT, which in a few left the potential's cell as it was.", "In our tests the cohesive energies of 22 transition metals missed by 0.4 eV per atom on average, and a compound carries its elements' errors in proportion.", "The states at the Fermi level are averaged over about 0.1 eV.", "A label such as Zr1 counts that element's sites, in the structure's order.", "The formation energy is relative to ω-Zr (lower in r²SCAN than its usual form), fcc Pd (ferromagnetic in r²SCAN, unlike the real metal; the moments lower that metal by about 10 meV per Pd atom) and diamond Si.", "Our list of phases has no other structure of this formula, so none was compared."], "structure": {"cell": {"a": 10.171, "b": 3.975, "c": 7.895, "beta": 110.24}, "sites": [["Zr", "2a", 0, 0, 0], ["Zr", "4i", 0.3748, 0, 0.3023], ["Pd", "4i", 0.3293, 0, 0.6685], ["Si", "4i", 0.0834, 0, 0.4205], ["Si", "4i", 0.2788, 0, 0.9368]], "relaxed_in": "r²SCAN", "before_relaxation": {"source": "a calculated one from the Alexandria database", "space_group": "C2/m", "cell": {"a": 10.264, "b": 3.985, "c": 7.928, "beta": 110.54}, "sites": [["Zr", "2a", 0, 0, 0], ["Zr", "4i", 0.3756, 0, 0.3021], ["Pd", "4i", 0.3277, 0, 0.6662], ["Si", "4i", 0.0816, 0, 0.419], ["Si", "4i", 0.2799, 0, 0.9369]]}}, "values": {"formation_energy_eV_per_atom": -0.868, "energy_above_hull_meV_per_atom": 45, "cohesive_energy_eV_per_atom": 5.75, "band_gap_eV": 0.0, "states_at_fermi_level_per_eV_per_atom": 0.38, "unenhanced_sommerfeld_coefficient_mJ_per_K2_per_mol_of_atoms": 0.88, "density_g_per_cm3": 6.64, "volume_Å3_per_atom": 16.64, "magnetic_order": "none", "dimensions_of_bonding": 3, "is_polar": false, "nearest_neighbours_Å": {"Pd–Si": 2.35, "Zr–Si": 2.71}, "neighbours": {"Zr1": "8 Si (4 at 2.91, 2 at 3.04 and 2 at 3.13 Å), 4 Pd at 3.27 Å and 6 Zr (4 at 3.66 and 2 at 3.73 Å)", "Zr2": "7 Si at 2.71 to 2.88 Å, 4 Pd (3 at 2.94 and 1 at 3.08 Å) and 4 Zr (1 at 3.28, 2 at 3.66 and 1 at 3.73 Å) [1 more Si at 3.40 Å]", "Pd": "4 Si (1 at 2.35, 2 at 2.38 and 1 at 2.59 Å), 6 Zr (3 at 2.94, 1 at 3.08 and 2 at 3.27 Å) and 2 Pd at 3.27 Å", "Si1": "3 Pd (2 at 2.38 and 1 at 2.59 Å), 1 Si at 2.43 Å and 5 Zr (2 at 2.82, 2 at 2.88 and 1 at 3.13 Å)", "Si2": "1 Pd at 2.35 Å, 2 Si at 2.39 Å and 6 Zr at 2.71 to 3.04 Å"}, "lowest_mixture_of_other_formulas": [{"formula": "ZrPdSi", "space_group": "Pnma", "share_of_atoms": 0.667, "formation_energy_eV_per_atom": -1.042, "structure_is_from": "the Materials Project"}, {"formula": "ZrSi2", "space_group": "Cmcm", "share_of_atoms": 0.333, "formation_energy_eV_per_atom": -0.658, "structure_is_from": "the Materials Project"}], "energy_above_that_mixture_meV_per_atom": 45}, "notes_on_the_results": {"notes": ["No lower state came from starting with parallel or opposed spins."]}, "run_times": {"relaxation_and_ground_state": ["The learned potential PET-MAD, first guess at the structure, which DFT may not use (9 atoms): 15 s on 4 vCPUs (AMD EPYC).", "r²SCAN single point, 3 runs (9 atoms): from 11 s (240 k-points, light settings) to 14 s (72 k-points, spin-polarised) on 4 vCPUs (AMD EPYC), summing to 36 s.", "r²SCAN single point, 9 runs: from 7 s (9 atoms, 240 k-points, spin-polarised, light settings) to 19 s (18 atoms, 120 k-points, spin-polarised, light settings) on 16 vCPUs (AMD EPYC), summing to 97 s.", "r²SCAN relaxation (9 atoms, 288 k-points, 8 steps): 16 s on 16 vCPUs (AMD EPYC).", "r²SCAN single point with band energies (9 atoms, 288 k-points, bands at 432 k-points): 14 s on 16 vCPUs (AMD EPYC).", "Together these used 37 vCPU-minutes."]}}